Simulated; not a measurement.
{"formula": "ScAsS3", "space_group": "Pnma", "property": "orbital make-up of the electronic states", "method": {"name": "r²SCAN+rVV10, with Löwdin's projections of the states", "program": "our DFT code", "known_error": "In our tests on 61 crystals, our DFT code and VASP agreed within 0.05 eV on a centre and 1 point on a share nine times in ten, but another choice of orbitals often changes a share by 10 to 60% of itself, and typically moves a centre by 0.1 eV, or by 0.3 for an early metal's d and 0.7 for a metal's p."}, "notes": ["Our DFT code projects the states on free atoms' orbitals, made orthogonal by Löwdin's method, and our own script averages over energy, so counts and shares are approximate.", "A shell's centre is the mean energy of the middle 80% of its filled states, over all its element's atoms, and its marks are the means around their 10% and 90% points. Its count includes its share of the bonds, so a formally empty shell has one too.", "Energies are from the valence-band top, and states are counted down to −17 eV. A shell may have gaps between its marks, so its centre is a mean and needn't be a level. Weight in a distant band can pull a mark far out, and the centre too.", "The shares of the highest filled and the lowest empty state are means over any states that are degenerate with them. Those within 0.3 eV can differ, since a flatter band nearby can outweigh that state.", "The rest of the states lies in shells that aren't named, such as most elements' outer s, or in no orbital, as between the atoms. Most metals' empty p shells aren't projected on, so their neighbours' counts and shares take in part of that weight.", "The d shell of Sc is wide enough to take in part of the neighbours' states, so its weight in the filled states can be too high."], "caution": "The crystal's structure or ground state is in some doubt; see the notes after the results.", "values": {"filled_shells": {"Sc 3d": {"electrons_per_atom": 1.6, "centre_eV": null, "lower_mark_eV": null, "upper_mark_eV": -1.0}, "As 4s": {"electrons_per_atom": 1.8, "centre_eV": -10.32, "lower_mark_eV": -14.9, "upper_mark_eV": -2.4}, "As 4p": {"electrons_per_atom": 2.6, "centre_eV": null, "lower_mark_eV": null, "upper_mark_eV": -1.7}, "S 3p": {"electrons_per_atom": 4.6, "centre_eV": -2.42, "lower_mark_eV": -5.1, "upper_mark_eV": -0.8}}, "shares_within_0.3_eV_of_the_valence_band_top_percent": {"S 3p": 83, "As 4p": 6, "As 4s": 6, "Sc 3d": 3, "the rest": 2}, "shares_within_0.3_eV_of_the_conduction_band_bottom_percent": {"As 4p": 49, "S 3p": 25, "Sc 3d": 5, "As 4s": 4, "the rest": 17}, "shares_of_the_highest_filled_state_percent": {"S 3p": 87, "As 4s": 5, "As 4p": 5, "Sc 3d": 1, "the rest": 2}, "shares_of_the_lowest_empty_state_percent": {"As 4p": 52, "S 3p": 26, "As 4s": 5, "Sc 3d": 1, "the rest": 16}}, "structure": {"cell": {"a": 9.532, "b": 3.614, "c": 12.889}, "sites": [["Sc", "4c", 0.1503, 0.25, 0.0364], ["As", "4c", 0.0607, 0.25, 0.639], ["S", "4c", 0.1624, 0.25, 0.478], ["S", "4c", 0.304, 0.25, 0.2062], ["S", "4c", 0.4926, 0.25, 0.6183]], "relaxed_in": "r²SCAN+rVV10", "starting_structure": "a calculated one from the Alexandria database"}, "ground_state": {"method": "r²SCAN+rVV10", "program": "our DFT code", "energy_above_hull_meV_per_atom": 48, "magnetic_order": "none"}, "notes_on_the_results": {"notes": ["Part of Sc 3d lies far down, among the s bands, which pull its lower mark down to −9.6 eV, and can pull its centre too, which comes out at −2.64 eV, so neither is given as a value.", "Part of As 4p lies far down, among the s bands, which pull its lower mark down to −12.2 eV, and can pull its centre too, which comes out at −4.71 eV, so neither is given as a value.", "The remaining notes are on the crystal's structure and ground state.", "At its size, the gap in r²SCAN+rVV10 is typically 20 to 40% too narrow, by our tests, and can be under half the real one."]}, "run_times": {"this_property": ["Our DFT code, r²SCAN+rVV10 single point with density of states (20 atoms, 63 k-points, 450-point k-mesh for the density of states): 30 s on 16 vCPUs (AMD EPYC)."]}}